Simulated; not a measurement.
{"formula": "Cs3KAu3", "space_group": "C2/m", "property": "electric field gradients and quadrupole couplings", "method": {"name": "r²SCAN", "program": "dft", "known_error": "In our tests on 74 crystals, 83 quadrupole couplings of various elements lay typically 10% from the measured ones, and within 25% four times in five, though small ones can be far off."}, "notes": ["The gradients are for atoms at rest. Vzz is the tensor's principal value of largest size. A coupling is the size of eQVzz/h, for the isotope's tabulated quadrupole moment Q (Stone, IAEA, INDC(NDS)-0833, 2021). A site's number counts its element's sites in the structure's order. The gradients are calculated with harder PAW data than usual, which can change the gradients at elements other than Au by about a tenth.", "Spin–orbit coupling is left out, which can move the gradients at and beside Au. In our tests it moved some heavy elements' by next to nothing, and Bi's in Bi₂Se₃ by over half."], "caution": "Some of these results are doubtful; see the notes after them.", "values": {"sites": {"Cs1": {"Vzz_1e21_V_per_m2": -5.12, "asymmetry": 0.72, "isotope": "133Cs", "quadrupole_coupling_size_MHz": 0.425, "highest_NQR_line_MHz": 0.086}, "Cs2": {"Vzz_1e21_V_per_m2": 3.7, "asymmetry": 0.61, "isotope": "133Cs", "quadrupole_coupling_size_MHz": 0.307, "highest_NQR_line_MHz": 0.063}, "Cs3": {"Vzz_1e21_V_per_m2": -7.59, "asymmetry": 0.77, "isotope": "133Cs", "quadrupole_coupling_size_MHz": 0.63, "highest_NQR_line_MHz": 0.126}, "K": {"Vzz_1e21_V_per_m2": 1.35, "asymmetry": 0.3, "isotope": "39K", "quadrupole_coupling_size_MHz": 1.98, "highest_NQR_line_MHz": 1.0}}}, "structure": {"cell": {"a": 11.985, "b": 13.043, "c": 8.33, "beta": 89.86}, "sites": [["Cs", "4g", 0, 0.1734, 0], ["Cs", "4h", 0, 0.2487, 0.5], ["Cs", "4i", 0.3018, 0, 0.8954], ["K", "4i", 0.2366, 0, 0.3835], ["Au", "4i", 0.0375, 0, 0.6667], ["Au", "8j", 0.2418, 0.278, 0.8263]], "relaxed_in": "r²SCAN", "starting_structure": "a calculated one from the Alexandria database"}, "ground_state": {"method": "r²SCAN", "program": "dft", "energy_above_hull_meV_per_atom": 46, "magnetic_order": "none"}, "notes_on_the_results": {"notes": ["By Löwdin's projections, Au1's d orbitals hold 9.83 electrons, and dxy + dx²−y² − (dxz + dyz)/2 − dz² is +0.02, with z along the axis of Vzz; Au2's d orbitals hold 9.84 electrons, and dxy + dx²−y² − (dxz + dyz)/2 − dz² is −0.01, with z along the axis of Vzz. These counts move charge from anions to cations, so they compare only between sites with like neighbours, and to about 0.03 electron. A positive imbalance makes Vzz more positive, but uneven p orbitals, which aren't counted, often outweigh it.", "At Cs1, Cs2, Cs3 and K, a coarser mesh of k-points may change the gradient by up to a quarter, or by 0.04 × 10²¹ V/m² where it is small."]}, "run_times": {"this_property": ["r²SCAN single point with electric field gradients, 2 runs (14 atoms, 800 eV cutoff): 98 s (144 k-points) and 2.2 min (288 k-points) on 16 vCPUs (Intel Xeon).", "r²SCAN single point (14 atoms, 144 k-points): 39 s on 16 vCPUs (Intel Xeon).", "Together these used 72 vCPU-minutes."]}}